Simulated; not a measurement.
{"material": "Al0.75Sc0.25N with Ga on 8.33% of the cation sites, as a (0001) film at 0% biaxial strain", "series": ["Al0.75Sc0.25N with 4 X on cation sites, in a cell of 48 formula units, as a film at 0% strain: the element X changes", "Al0.75Sc0.25N with n Ga on cation sites, in a cell of 48 formula units, as a film at 0% strain: the number n changes", "Al0.75Sc0.25N with 4 Ga on cation sites, in a cell of 48 formula units, as a film: the strain changes"], "method": "Plane-wave PAW DFT in our DFT code, with static nuclei, in a neutral periodic cell of 48 formula units, Al32Sc12Ga4N48. Structures were searched with the learned potential PET-MAD, which also proposed the steps, and relaxed on r²SCAN+rVV10's forces at the k-point (¼, ¼, ¼). Values in r²SCAN, PBEsol and LDA are each relaxed again in that functional, on its own lattice, and HSE06's are single points on the r²SCAN+rVV10 structures. Energies, gaps and charges are taken on four k-points that include Γ, after a search for lower electronic states, which also tries spin in the main method, and in the others if the gap is narrow. A gap is between the last filled and the first empty level there, a defect's included. The smooth cutoff is centred at 570 eV, or 510 eV in HSE06. The film is a bulk cell with no surfaces, whose plane is held at this strain from the same composition's stress-free wurtzite phase (positive is tensile). Its height is free. The cations are in one fixed quasi-random arrangement. Coordinations are Hoppe's effective ones, with their weighted bond lengths. The dopants' and vacancies' sites aren't searched again in the reversed state, so it can differ in energy. Uniform reversal is a climbing elastic band on which the columns of atoms along c are held in step. The atoms are otherwise free. A barrier is its top over the starting state. That top wasn't tested for a second unstable direction, so a lower way may lie beside it. The polarisation is half the charge that a reversal moves along c, by Berry phases. Those phases, and the images' and the reversed state's energies, are at (¼, ¼, ¼). The steepest slope is the field along c at which the band's own path would run downhill throughout. Nothing is relaxed in a field, so it only estimates the intrinsic coercive field. Real films switch by nuclei and moving walls, at lower fields. The free path holds no atoms, and its barrier depends on the cell's size. It was searched with PET-MAD, on which its way between the saddles rests. The other methods have only the saddle that is highest in the main one.", "known_errors": ["The checks against measurements give mean differences, for r²SCAN+rVV10 unless another method is named. Our marks were set beforehand. A value's is in brackets, and changes between compositions or stresses have to be within 50% of their size, with 80% going the right way.", "The polarisation, against the remanent one of AlScN, AlBN, AlYN, AlGdN, GaScN and ZnMgO films: 7% off on 15 values (mark 10%); the changes are 37% off; 6 of 6 go the right way. This met our marks.", "The steepest slope of a uniform reversal's energy against its polarisation, in stress-free cells, against alloy films' coercive fields: 4.0 times as large on 9 values (mark 50%). This missed our marks. In clamped AlScN it's 6 times. Films switch by nuclei and moving walls.", "That slope's relative changes, against those of coercive fields: the changes are 39% off; 12 of 14 go the right way. This met our marks.", "Barriers have no measured values. Other dopants weren't checked, nor the effects of vacancies.", "VASP's r²SCAN+rVV10 differs by 1% on 6 barriers (of 228 meV per formula unit on average).", "In undoped crystals, on 24 barriers (of 409 meV per formula unit on average), the differences from the RPA are 3% for r²SCAN+rVV10, 4% for r²SCAN, 8% for PBEsol, 4% for LDA and 2% for HSE06.", "The free path is searched twice, the second time harder, and the lower sound one is kept. ", "Our DFT code warns that the Berry phases' mesh is coarse, but 2×2×4 k-points changed 7 polarisations by 0.2% at most.", "Another quasi-random arrangement of the dopants changed 12 uniform barriers by 4% on average, and 19 meV per formula unit at most."], "starting_state": {"r²SCAN+rVV10": {"a_A": 3.224, "c_A": 5.026, "c_over_a": 1.559, "mean_u": 0.3895, "least_and_most_buckling_of_a_column_A": [0.35, 0.64], "volume_per_cation_site_A3": 22.62, "by_element": {"Al": {"coordination": 4.0, "bond_A": 1.901, "bader_charge_e": 2.5}, "Ga": {"coordination": 4.0, "bond_A": 1.956, "bader_charge_e": 1.64}, "Sc": {"coordination": 4.0, "bond_A": 2.073, "bader_charge_e": 1.89}, "N": {"coordination": 3.8, "bond_A": 1.934, "bader_charge_e": -2.27}}, "mean_stress_in_the_plane_GPa": 0.0}, "gap_eV": {"r²SCAN+rVV10": 3.94, "HSE06": 4.82}}, "uniform_reversal": {"by the layered hexagonal structure": {"motion": "Each buckled layer flattens, and buckles the other way.", "barrier_meV_per_formula_unit": {"r²SCAN+rVV10": 307.5, "r²SCAN": 315.9, "PBEsol": 267.4, "LDA": 267.0, "HSE06": 306.9}, "polarisation_uC_per_cm2": {"r²SCAN+rVV10": 118.2, "r²SCAN": 118.4, "PBEsol": 117.1, "LDA": 118.4}, "steepest_slope_as_a_field_there_and_back_MV_per_cm": {"r²SCAN+rVV10": [28.0, 27.3], "r²SCAN": [28.3, 27.5], "PBEsol": [24.8, 24.4], "LDA": [25.4, 24.8]}, "reversed_state's_energy_meV_per_formula_unit": {"r²SCAN+rVV10": 5.3, "r²SCAN": 5.3, "PBEsol": 4.5, "LDA": 4.7}, "r²SCAN+rVV10": {"anions'_mean_travel_against_the_cations_A": 1.112, "effective_charge_of_an_anion_over_that_travel_e": -3.0, "images": {"charge_switched_uC_per_cm2": [0.0, 7.5, 18.3, 33.3, 54.3, 84.1, 118.1, 151.2, 180.9, 202.3, 217.7, 228.8, 236.3], "energy_meV_per_formula_unit": [0.0, 14.0, 53.9, 113.0, 189.0, 271.3, 307.2, 273.5, 193.4, 117.3, 58.1, 18.8, 5.3], "largest_force_left_eV_per_A": 0.03}}, "top": {"r²SCAN+rVV10": {"a_A": 3.224, "c_A": 4.51, "c_over_a": 1.399, "mean_u": 0.5001, "least_and_most_buckling_of_a_column_A": [-0.01, 0.01], "volume_per_cation_site_A3": 20.29, "by_element": {"Al": {"coordination": 3.5, "bond_A": 1.845, "bader_charge_e": 2.52}, "Ga": {"coordination": 3.3, "bond_A": 1.864, "bader_charge_e": 1.7}, "Sc": {"coordination": 4.3, "bond_A": 2.036, "bader_charge_e": 1.85}, "N": {"coordination": 3.5, "bond_A": 1.883, "bader_charge_e": -2.28}}, "mean_stress_in_the_plane_GPa": -27.7}, "gap_eV": {"r²SCAN+rVV10": 2.13, "HSE06": 2.92}}}}, "lowest_free_path_found": {"search": "PET-MAD relaxed 10 paths, towards 1 reversed state. The one that was kept, by its r²SCAN+rVV10 top, began as the route by the layered hexagonal structure, taken by single columns. It has 21 high summits in PET-MAD, of which r²SCAN+rVV10 refined 1.", "barrier_meV_per_formula_unit": {"r²SCAN+rVV10": 76.9, "r²SCAN": 74.3, "PBEsol": 73.5, "LDA": 76.1, "HSE06": 73.9}, "r²SCAN+rVV10": {"barrier_eV_per_cell": 3.69, "barrier_over_the_lowest_uniform_one": 0.25, "columns_at_the_top": {"under a fifth of the way": 14, "on their way": 1, "over four fifths of the way": 9}}, "top": {"r²SCAN+rVV10": {"a_A": 3.224, "c_A": 5.064, "c_over_a": 1.571, "mean_u": 0.4767, "least_and_most_buckling_of_a_column_A": [-0.66, 0.65], "volume_per_cation_site_A3": 22.79, "by_element": {"Al": {"coordination": 3.9, "bond_A": 1.89, "bader_charge_e": 2.5}, "Ga": {"coordination": 4.0, "bond_A": 1.95, "bader_charge_e": 1.65}, "Sc": {"coordination": 4.0, "bond_A": 2.073, "bader_charge_e": 1.89}, "N": {"coordination": 3.8, "bond_A": 1.925, "bader_charge_e": -2.27}}, "mean_stress_in_the_plane_GPa": -2.0}, "gap_eV": {"r²SCAN+rVV10": 3.23, "HSE06": 4.09}}}, "changes": {"from": "Al0.75Sc0.25N with Ga on 8.33% of the cation sites, stress-free", "the barrier to uniform reversal by the layered hexagonal structure, in meV per formula unit": {"r²SCAN+rVV10": 168.0, "r²SCAN": 166.3, "PBEsol": 161.0, "LDA": 165.8, "HSE06": 168.4, "methods_agree_on_the_sign": "yes"}, "the barrier on the lowest free path found, in meV per formula unit": {"r²SCAN+rVV10": 1.7, "r²SCAN": 1.4, "PBEsol": 2.0, "LDA": 2.3, "HSE06": 1.8, "methods_agree_on_the_sign": "too close to tell"}, "the polarisation that reverses by the layered hexagonal structure, in μC/cm²": {"r²SCAN+rVV10": 0.1, "r²SCAN": 0.0, "PBEsol": -0.1, "LDA": 0.0, "methods_agree_on_the_sign": "too close to tell"}}, "r²SCAN+rVV10_structure_at_the_top_by_the_layered_hexagonal_structure": {"cell_A": [[9.671, 0.0, 0.0], [0.0, 11.167, 0.0], [0.0, 0.0, 9.02]], "fractional_positions": {"Al": "0.9964 0.0075 0.9728; 0.1560 0.2543 0.9761; 0.9988 0.1645 0.2280; 0.1643 0.4127 0.2239; 0.9962 0.0019 0.4716; 0.1574 0.2499 0.4679; 0.9923 0.1664 0.7161; 0.9992 0.4979 0.9713; 0.1622 0.9232 0.2241; 0.9952 0.5015 0.4715; 0.1599 0.7521 0.4737; 0.9938 0.6673 0.7182; 0.1589 0.9194 0.7207; 0.3287 0.1713 0.2233; 0.4996 0.4088 0.2286; 0.5053 0.2463 0.4734; 0.3306 0.4954 0.9735; 0.5032 0.7436 0.9681; 0.5016 0.9216 0.2260; 0.5053 0.7508 0.4761; 0.5061 0.9157 0.7187; 0.8372 0.2500 0.9749; 0.6678 0.1611 0.2284; 0.6723 0.9982 0.4727; 0.8318 0.2481 0.4695; 0.6734 0.1608 0.7184; 0.8356 0.7501 0.9670; 0.8389 0.9207 0.2298; 0.6722 0.5009 0.4716; 0.8363 0.7525 0.4762; 0.6763 0.6723 0.7166; 0.8383 0.9175 0.7145", "Ga": "0.1566 0.4160 0.7189; 0.0013 0.6700 0.2242; 0.8368 0.4137 0.7186; 0.6730 0.5040 0.9735", "Sc": "0.1569 0.7508 0.9719; 0.3320 0.0000 0.9734; 0.5049 0.2514 0.9772; 0.3331 0.9986 0.4715; 0.3261 0.1701 0.7217; 0.5109 0.4175 0.7212; 0.3333 0.6644 0.2229; 0.3297 0.4928 0.4717; 0.3321 0.6714 0.7214; 0.6747 0.9931 0.9724; 0.8350 0.4133 0.2241; 0.6703 0.6707 0.2250", "N": "0.9998 0.0037 0.2254; 0.1607 0.2478 0.2239; 0.9964 0.1649 0.4713; 0.1483 0.4106 0.4616; 0.9980 0.0046 0.7191; 0.1460 0.2534 0.7207; 0.9969 0.1694 0.9731; 0.1633 0.4177 0.9813; 0.0112 0.5064 0.2216; 0.1608 0.7613 0.2235; 0.9988 0.6653 0.4812; 0.1522 0.9140 0.4714; 0.9971 0.5041 0.7210; 0.1507 0.7574 0.7221; 0.9843 0.6568 0.9612; 0.1527 0.9259 0.9732; 0.3329 0.0041 0.2249; 0.5013 0.2435 0.2265; 0.3302 0.1814 0.4719; 0.5150 0.4090 0.4752; 0.3330 0.9872 0.7204; 0.5138 0.2401 0.7229; 0.3186 0.1777 0.9737; 0.5018 0.4282 0.9741; 0.3337 0.4823 0.2251; 0.4990 0.7628 0.2264; 0.3317 0.6777 0.4738; 0.5140 0.9132 0.4746; 0.3243 0.4928 0.7212; 0.5155 0.7533 0.7177; 0.3412 0.6592 0.9720; 0.5007 0.9026 0.9701; 0.6696 0.9972 0.2260; 0.8326 0.2361 0.2294; 0.6680 0.1620 0.4708; 0.8346 0.4144 0.4681; 0.6723 0.9975 0.7194; 0.8310 0.2472 0.7150; 0.6819 0.1679 0.9755; 0.8372 0.4127 0.9747; 0.6546 0.4944 0.2325; 0.8449 0.7608 0.2288; 0.6709 0.6675 0.4726; 0.8355 0.9177 0.4734; 0.6835 0.5120 0.7129; 0.8357 0.7554 0.7142; 0.6716 0.6712 0.9692; 0.8512 0.9088 0.9710"}}, "run_times": ["one route's r²SCAN+rVV10 relaxations and elastic bands in our DFT code, with starts and steps from PET-MAD (96 atoms): 1,641 s on 8 vCPUs (Intel Xeon).", "a search for paths with PET-MAD, and its r²SCAN+rVV10 saddles in our DFT code, 2 runs (96 atoms): 3,449 to 4,990 s each on 16 vCPUs (AMD EPYC, Intel Xeon).", "r²SCAN+rVV10 single points in our DFT code, with a search for lower electronic states and Bader charges (96 atoms): 848 s on 8 vCPUs (Intel Xeon).", "the phases, bands and saddle relaxed again in r²SCAN, in our DFT code, with steps from PET-MAD (96 atoms): 427 s on 8 vCPUs (AMD EPYC).", "r²SCAN single points in our DFT code, with a search for lower electronic states (96 atoms): 250 s on 8 vCPUs (Intel Xeon).", "the phases, bands and saddle relaxed again in PBEsol, in our DFT code, with steps from PET-MAD (96 atoms): 565 s on 8 vCPUs (AMD EPYC).", "PBEsol single points in our DFT code, with a search for lower electronic states (96 atoms): 92 s on 8 vCPUs (Intel Xeon).", "the phases, bands and saddle relaxed again in LDA, in our DFT code, with steps from PET-MAD (96 atoms): 452 s on 8 vCPUs (AMD EPYC).", "LDA single points in our DFT code, with a search for lower electronic states (96 atoms): 278 s on 8 vCPUs (Intel Xeon).", "HSE06 single points in our DFT code, with a search for lower electronic states (96 atoms): 25 s on one H100.", "r²SCAN+rVV10 single points in our DFT code, with a search for lower electronic states and Berry phases (96 atoms): 1,126 s on 8 vCPUs (Intel Xeon).", "r²SCAN single points in our DFT code, with a search for lower electronic states and Berry phases (96 atoms): 521 s on 8 vCPUs (Intel Xeon).", "PBEsol single points in our DFT code, with a search for lower electronic states and Berry phases (96 atoms): 186 s on 8 vCPUs (Intel Xeon).", "LDA single points in our DFT code, with a search for lower electronic states and Berry phases (96 atoms): 172 s on 8 vCPUs (Intel Xeon)."]}